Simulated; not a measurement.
{"molecule": "Ni(NH2)", "what": "The cross section and rate for the ionisation of amidonickel by electrons, with its polarisability, in the gas", "formula": "H2NNi", "ligands": {"NH2": "amido"}, "about": "Each species is calculated as one molecule in vacuum, in its lowest form found. Molecules are chosen to fill series, and some have never been made.", "series": ["The ions of M(NH2), in the gas", "The ions of NiX, in the gas"], "method": {"structure": "The lowest form found of the neutral, a doublet, from starts that the learned potential OrbMol-v2 proposed. It was relaxed in ωB97X-D3(BJ), in PySCF.", "cross_section": "The binary-encounter-Bethe (BEB) model of Kim and Rudd (Phys. Rev. A 50, 3954), a formula with no fitted constant, on the binding and kinetic energies of Hartree–Fock orbitals from PySCF 2.15.1. Those are in def2-TZVP. The level with the largest share (53%) of the orbital that ωB97X-D3(BJ)'s ion lacks is moved to ωB97M-V's vertical ionisation energy, as is any that lies above that, and the others keep Hartree–Fock's energies, which are often too deep. The rates depend strongly on those levels, so they're rougher than the peak. It's the total over all the ions that a collision gives, but leaves out excitation followed by autoionisation. Orbitals of like energies are listed together. Atoms beyond Ne have that basis uncontracted, and SBKJC core potentials, after Huo and Kim (Chem. Phys. Lett. 319, 576). Ionisation from those cores is left out.", "on_G₀W₀'s_levels": "The same sum, on ωB97X-D3(BJ)'s orbitals in that basis, with their binding energies from PySCF's G₀W₀ (density-fitted, by analytic continuation), and with no level moved. Each estimates a band of the photoelectron spectrum, without spin–orbit coupling, though beyond about 20 eV a real band often breaks up into satellites. Levels that DFT puts deeper than 40 eV only keep DFT's energies, and are marked so. A level's make-up is Löwdin's, in the free atoms' orbitals. Each spin has levels of its own, which only roughly stand for the ion's multiplets.", "dipole_and_polarisability": "ωB97M-V without its VV10 term, in PySCF, with all electrons in x2c-TZVPPall and diffuse functions. The polarisability is the electronic part alone, from the dipole in small static fields."}, "checks_against_measurements": ["On 1 measured peak cross section of a transition metal's compound, BEB on Hartree–Fock's levels is off by 0.30 Å² (2.0%), but that is too few to judge. BEB on G₀W₀'s levels is off by 9.7%.", "The rates, and the cross sections away from the peak, aren't checked.", "On 23 measured first photoelectron bands of transition metals' compounds (mostly closed shells), G₀W₀ is off by a mean of 0.25 eV (2.6%) and at most 0.7 eV, which passes the limit of 5% that was set beforehand. Their deeper levels aren't checked.", "On 16 measured polarisabilities (of hydrides, halides, three metallocenes and OsO4), ωB97M-V is off by a mean of 0.31 Å³ (3.6%), which passes the limit of 6% that was set beforehand, as do its trends. It had no case like this one, so this counts as unchecked."], "doubts": ["Some of these results are doubtful; see the notes after them."], "vertical_ionisation_energy_eV": {"ωB97M-V": 7.55, "PBE0-D3(BJ)": 7.47, "r²SCAN-D4": 7.56, "B2GP-PLYP-D3(BJ)": 7.01, "CCSD(T)": 7.61}, "Hartree–Fock_orbitals_[binding_eV,kinetic_eV,electrons]": [[7.4, 16.7, 1, "moved to the ionisation energy"], [10.0, 41.4, 1], [10.0, 46.2, 1], [13.0, 63.4, 1], [14.1, 71.6, 1], [16.1, 86.5, 1], [16.3, 68.6, 1], [17.4, 239.2, 2], [17.8, 242.7, 1], [17.9, 213.3, 1], [18.5, 202.2, 1], [18.9, 211.3, 1], [19.5, 241.3, 1], [19.8, 220.7, 1, "moved to the ionisation energy"], [29.3, 51.6, 2], [87.5, 126.2, 2], [89.7, 126.9, 2], [91.7, 127.0, 2], [135.8, 66.7, 2], [421.7, 601.9, 2]], "BEB_cross_section_Å²": {"8 eV": 0.0945, "10 eV": 0.533, "12 eV": 1.13, "15 eV": 1.94, "20 eV": 3.12, "30 eV": 4.7, "50 eV": 5.99, "70 eV": 6.3, "100 eV": 6.22, "200 eV": 5.29, "500 eV": 3.43, "1000 eV": 2.2}, "its_peak": {"eV": 77, "Å²": 6.31}, "BEB_rate_coefficient_for_Maxwellian_electrons_m³_per_s": {"kT = 2 eV": {"value": 6e-16, "with_the_methods'_highest_and_lowest_ionisation_energies": [5.8e-16, 6.8e-16]}, "kT = 3 eV": {"value": 3.1e-15, "with_the_methods'_highest_and_lowest_ionisation_energies": [3e-15, 3.4e-15]}, "kT = 5 eV": {"value": 1.4e-14, "with_the_methods'_highest_and_lowest_ionisation_energies": [1.4e-14, 1.5e-14]}, "kT = 10 eV": {"value": 5.4e-14, "with_the_methods'_highest_and_lowest_ionisation_energies": [5.3e-14, 5.5e-14]}}, "on_G₀W₀'s_levels": {"G₀W₀_levels_[binding_eV,kinetic_eV,electrons,make-up]": [[7.5, 155.4, 1, "66% Ni 3d, 30% Ni 4s"], [8.2, 73.4, 1, "87% N 2p"], [8.4, 225.5, 2, "98% Ni 3d"], [8.6, 162.5, 1, "62% Ni 3d"], [8.6, 205.6, 1, "86% Ni 3d"], [8.7, 53.8, 1, "87% N 2p"], [9.2, 228.9, 3, "97% Ni 3d"], [11.1, 208.7, 1, "87% Ni 3d"], [12.6, 82.0, 1, "62% N 2p, 25% Ni 3d"], [12.8, 97.4, 1, "55% N 2p, 33% Ni 3d"], [15.3, 39.8, 2, "63% N 2p, 32% H 1s"], [24.8, 51.6, 2, "63% N 2s, 30% H 1s"], [71.9, 125.0, 4, "100% Ni 3p", "DFT's"], [74.0, 125.6, 2, "100% Ni 3p", "DFT's"], [113.5, 65.9, 2, "99% Ni 3s", "DFT's"], [390.4, 601.5, 2, "100% N 1s", "DFT's"]], "BEB_cross_section_Å²": {"8 eV": 0.0196, "10 eV": 0.465, "12 eV": 1.09, "15 eV": 2.03, "20 eV": 3.48, "30 eV": 5.4, "50 eV": 7.16, "70 eV": 7.74, "100 eV": 7.9, "200 eV": 7.05, "500 eV": 4.74, "1000 eV": 3.07}, "its_peak": {"eV": 94, "Å²": 7.9}, "BEB_rate_coefficient_for_Maxwellian_electrons_m³_per_s": {"kT = 2 eV": 5.4e-16, "kT = 3 eV": 3.1e-15, "kT = 5 eV": 1.5e-14, "kT = 10 eV": 6e-14}, "agreement": "Its first level, at 7.46 eV, is 1% below ωB97M-V's vertical ionisation energy. Its peak is 25% above that on Hartree–Fock's levels, and its rate at kT = 3 eV is 2% below theirs."}, "in_ωB97M-V": {"dipole_moment_D": 2.28, "mean_polarisability_Å³": 6.94}, "atoms_in_ωB97X-D3(BJ)_Å": "Ni 0.000 0.000 0.000; N 0.823 -0.600 1.440; H 1.487 -0.069 1.982; H 0.690 -1.517 1.835", "notes_on_the_results": {"doubts": ["Hartree–Fock settled in another electronic state than DFT's, so the sum on its levels is rougher than usual.", "In the reference determinant of CCSD(T), Ni(NH2) is a mixture of spins (⟨S²⟩ is 1.24, against 0.75 for a pure doublet), which makes CCSD(T) and B2GP-PLYP-D3(BJ) less sure.", "In B2GP-PLYP-D3(BJ), Ni(NH2) slid away from the electronic state that it started in."]}, "run_times": ["ωB97X-D3(BJ) relaxations of a neutral species, with its vibrations, and its single points in four functionals and with spin–orbit coupling, and its ions at that structure, its Hartree–Fock orbitals and its dipole in small fields, in PySCF (4 atoms): 397 s on 4 vCPUs (AMD EPYC).", "ωB97X-D3(BJ) single points of a neutral and its cation, with the neutral's Hartree–Fock orbitals and G0W0 levels, in PySCF (4 atoms): 37 s on 4 vCPUs (Intel Xeon)."]}